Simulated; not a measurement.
{"formula": "LuB2", "space_group": "P6/mmm", "property": "relaxed structure and ground state", "method": {"name": "r²SCAN+D3", "program": "dft", "in_general": "The crystal is relaxed with density functional theory in a plane-wave PAW code, using r²SCAN+D3, with spin. That is r²SCAN, a meta-GGA functional, with the D3(BJ) correction for dispersion forces. DFT starts from a learned potential's guess (PET-MAD or PET-OMat) where that lies near the starting structure, and from the starting structure too where the guess goes far. A few collinear magnetic orders are tried wherever a moment survives, and the relaxation keeps the starting symmetry unless such an order lowers it. All this is at 0 K, for perfectly ordered crystals, without zero-point energy, spin–orbit coupling or a Hubbard U. D3 adds an attraction between pairs of atoms, whose strength goes by their elements and their numbers of neighbours. It is used with Becke–Johnson damping and without its three-body term. D4 has one, but its pair terms differ too, since they depend on charges and have other fitted numbers. In the binding between layers, chains or molecules, that difference outweighed the triples in about half of 38 crystals that we compared. For some elements the pairs' strength can change abruptly with the number of neighbours, which put steps of up to 75 meV per atom in the energies of their measured crystals as we scaled the cells. Such steps turned up with Cr, Mn, Fe, Co, Ni, Ge, Mo, Tc, Ru, Pd, In, Sn, W, Re, Tl and Pb, though seldom with some of them."}, "values": {"volume_Å3_per_atom": 10.98, "density_g_per_cm3": 9.91, "formation_energy_eV_per_atom": -0.802, "band_gap_eV": 0.0, "magnetic_order": "none"}, "structure": {"cell": {"a": 3.217, "c": 3.674}, "sites": [["Lu", "1a", 0, 0, 0], ["B", "2d", "1/3", "2/3", 0.5]], "relaxed_in": "r²SCAN+D3", "starting_structure": "a measured one from the Crystallography Open Database", "before_relaxation": {"space_group": "P6/mmm", "cell": {"a": 3.244, "c": 3.706}, "sites": [["Lu", "1a", 0, 0, 0], ["B", "2d", "1/3", "2/3", 0.5]]}}, "measured": ["Measured at an unlisted temperature: a = 3.244 Å and c = 3.706 Å (High Temperatures-High Pressures 22, 453, 1990; COD 1510749). The relaxed volume is 2.5% smaller."], "notes_on_the_results": {"notes": ["Relaxed LuB₂: space group P6/mmm, 3 atoms in the primitive cell, 10.98 Å³ per atom, 9.91 g/cm³", "Neighbours: Lu has 12 B at 2.61 Å and 6 Lu at 3.22 Å. B has 3 B at 1.86 Å and 6 Lu at 2.61 Å.", "Formation energy: −0.802 eV per atom, from hcp Lu (space group P6_3/mmc, ferromagnetic in r²SCAN+D3, unlike the real metal; the moments lower it by about 25 meV per atom) and α-rhombohedral B (space group R-3m).", "Magnetism: no moments. No lower state came from starting with parallel spins.", "Band gap (r²SCAN+D3): none, so it is a metal. The density of states at the Fermi level, averaged over about 0.1 eV, is 0.26 per eV per atom."]}, "run_times": {"this_calculation": ["r²SCAN+D3 single point, 4 runs (3 atoms): from 3 s (1,210 k-points, light settings) to 5 s (1,210 k-points, spin-polarised, light settings) on 4 vCPUs (AMD EPYC), summing to 16 s.", "r²SCAN+D3 relaxation (3 atoms, 1,440 k-points, 6 steps): 5 s on 4 vCPUs (AMD EPYC).", "r²SCAN+D3 relaxation (3 atoms, 7,938 k-points, 5 steps): 9 s on 16 vCPUs (Intel Xeon).", "r²SCAN+D3 single point with band energies (3 atoms, 1,584 k-points, bands at 448 k-points): 10 s on 4 vCPUs (AMD EPYC).", "s-dftd3, D3 dispersion energies at several volumes (3 atoms): 1 s on 4 vCPUs (AMD EPYC).", "Together these used 4.5 vCPU-minutes."]}}